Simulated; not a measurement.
{"material": "Hf(0001) on ZrO₂(110) (polar orthorhombic hafnia structure)", "family": "metal films on ceramics with which they would react", "design": {"metal": "Hf(0001)", "substrate": "o-ZrO2(110)"}, "interface": "Hf(0001) on ZrO₂(110) (polar orthorhombic hafnia structure)", "metal_structure": "hcp", "model": "A clean film on a clean face, at 0 K. It is strained to a common cell with at least six of its atoms to a layer, and never to a smaller one or a multiple of that, even where the two lattices match, so it usually meets the face at many different sites. The work of adhesion is the work to part them, or twice the metal's surface energy if that is less. The contact angle follows from it by the Young–Dupré equation.", "method": "r²SCAN+rVV10 with PAW at 450 eV, in the DFT code. The learned potential PET-MAD searched for the face's reconstruction and the film's placing, and DFT relaxed the lowest that it found, with the ceramic's lower half held and the film's outer layers rigid. There is no dipole correction. Each material's crystal and surface energy, and an insulator's band edges, were calculated once beforehand, and aren't among this design's timed runs.", "check_against_measurements": {"summary": "This method failed its check. On 45 pairs that would react, changes in the work of adhesion were 1.3 J/m² from those of liquid drops, mostly read at second hand, where 0.45 was allowed and predicting none gives 0.94. Under half of the large changes had the right sign. The drops' works were divided by 0.78, for temperature. A real drop lies on the products of its reaction, while this film lies on the unreacted crystal. The angle was not scored, and the height and any barrier are unchecked.", "properties": {}}, "known_limit": "The work to part is the strained film's, while the metal's surface energy is the unstrained one. The contact angle, the cap on the work of adhesion and any interface energy therefore mix the two, and may be biased where the strain changes the film's area by over 5%, as it does in this cell. The size of that bias wasn't calculated.", "work_of_adhesion_J_per_m2": 2.42, "work_to_part_J_per_m2": 2.42, "work_to_part_before_sides_relax_J_per_m2": 4.11, "work_to_part_by_PET_MAD_J_per_m2": 2.22, "given_back_as_sides_relax_J_per_m2": {"film": 0.45, "ceramic": 1.24}, "contact_angle_degrees": 83, "metal_surface_energy_J_per_m2": 2.17, "ceramic_surface_energy_mean_of_both_faces_J_per_m2": 1.87, "first_layer_above_highest_ceramic_atom_angstrom": 1.11, "first_layer_to_nearest_ceramic_atom": {"Hf–O": {"least_angstrom": 2.11, "mean_angstrom": 2.37, "film_atoms": 16, "film_atoms_near_the_least": 14, "near_means_within_angstrom": 0.35}, "Hf–Zr": {"least_angstrom": 2.73, "mean_angstrom": 3.1, "film_atoms": 16, "film_atoms_near_the_least": 7, "near_means_within_angstrom": 0.35}}, "in_the_top_angstrom_of_a_cell_of_the_bare_face": "4 O and 2 Zr", "area_angstrom2": 148.6, "film_principal_strains": [0.0566, 0.0001], "angle_as_laid_between_film_shortest_in_plane_bond_and_face_shortest_repeat_degrees": 16.0, "k_mesh": [3, 2, 1], "electron_barrier_with_HSE06_edges_eV": 1.14, "ceramic_HSE06_gap_on_its_mesh_eV": 5.52, "barrier_range_over_the_middle_atoms_eV": 0.97, "barrier_definition": "The bulk's HSE06 conduction edge, lined up on the electrostatic potential at the slab's middle atoms, less the slab's r²SCAN+rVV10 Fermi level. The range is the span of those atoms' line-ups. That span is between single sites of a thin, relaxed slab, and isn't the mean's error. In 173 test designs the innermost atoms alone moved the mean by at most about 0.25 eV.", "bulk_HSE06_and_r2SCAN_edges_seconds_on_16_CPUs": 137, "crystals": ["ZrO₂ is indexed in Pca21, with a = 5.271 Å, b = 5.061 Å, c = 5.084 Å, as DFT relaxed it. It started from the Materials Project's entry mp-556605, which PET-MAD relaxed first."], "structure_relaxed_by_PET_MAD": {"cell_angstrom": [[-7.308, 5.084, 0.0], [-7.308, -15.253, 0.0], [0.0, 0.0, 30.218]], "elements": ["O", "O", "O", "O", "O", "O", "O", "O", "O", "O", "O", "O", "Zr", "Zr", "Zr", "Zr", "Zr", "Zr", "Zr", "Zr", "O", "O", "O", "O", "O", "O", "O", "O", "Zr", "Zr", "Zr", "Zr", "Zr", "Zr", "Zr", "Zr", "O", "O", "O", "O", "O", "O", "O", "O", "O", "O", "O", "O", "O", "O", "O", "O", "O", "O", "O", "O", "O", "O", "O", "O", "Zr", "Zr", "Zr", "Zr", "Zr", "Zr", "Zr", "Zr", "O", "O", "O", "O", "O", "O", "O", "O", "Zr", "Zr", "Zr", "Zr", "Zr", "Zr", "Zr", "Zr", "O", "O", "O", "O", "O", "O", "O", "O", "O", "O", "O", "O", "O", "O", "O", "O", "O", "O", "O", "O", "O", "O", "O", "O", "Zr", "Zr", "Zr", "Zr", "Zr", "Zr", "Zr", "Zr", "O", "O", "O", "O", "O", "O", "O", "O", "Zr", "Zr", "Zr", "Zr", "Zr", "Zr", "Zr", "Zr", "O", "O", "O", "O", "O", "O", "O", "O", "O", "O", "O", "O", "Hf", "Hf", "Hf", "Hf", "Hf", "Hf", "Hf", "Hf", "Hf", "Hf", "Hf", "Hf", "Hf", "Hf", "Hf", "Hf", "Hf", "Hf", "Hf", "Hf", "Hf", "Hf", "Hf", "Hf", "Hf", "Hf", "Hf", "Hf", "Hf", "Hf", "Hf", "Hf", "Hf", "Hf", "Hf", "Hf", "Hf", "Hf", "Hf", "Hf", "Hf", "Hf", "Hf", "Hf", "Hf", "Hf", "Hf", "Hf", "Hf", "Hf", "Hf", "Hf", "Hf", "Hf", "Hf", "Hf", "Hf", "Hf", "Hf", "Hf", "Hf", "Hf", "Hf", "Hf"], "positions_angstrom": [[-9.794, -8.962, 5.5], [-9.794, -3.877, 5.5], [-2.486, 1.207, 5.5], [-2.486, -3.877, 5.5], [-6.895, -11.821, 5.522], [-6.895, -6.737, 5.522], [-6.895, 3.432, 5.522], [-6.895, -1.652, 5.522], [-9.684, -6.33, 5.686], [-9.684, -1.245, 5.686], [-9.684, -11.414, 5.686], [-2.376, -1.245, 5.686], [-11.385, -10.152, 5.941], [-11.385, -5.068, 5.941], [-4.077, 0.016, 5.941], [-4.077, -5.068, 5.941], [-8.015, -10.244, 5.969], [-8.015, -5.159, 5.969], [-0.707, -0.075, 5.969], [-8.014, -0.075, 5.969], [-13.302, -9.323, 6.035], [-5.995, -9.323, 6.035], [-5.995, 0.846, 6.035], [-5.995, -4.239, 6.035], [-11.787, -6.889, 6.818], [-4.48, -6.889, 6.818], [-11.787, -11.974, 6.818], [-4.48, -1.805, 6.818], [-9.81, -7.635, 7.251], [-9.81, -2.55, 7.251], [-9.81, -12.719, 7.251], [-2.503, -2.55, 7.251], [-6.332, -12.688, 7.267], [-6.332, -7.603, 7.267], [-6.332, 2.565, 7.267], [-6.332, -2.519, 7.267], [-8.114, -8.898, 7.598], [-8.114, -3.813, 7.598], [-8.114, -13.982, 7.598], [-8.114, 1.271, 7.598], [-10.989, -9.427, 7.717], [-10.989, -4.342, 7.717], [-3.681, 0.742, 7.717], [-3.681, -4.342, 7.717], [-8.056, -6.336, 7.718], [-8.056, -1.252, 7.718], [-8.056, -11.421, 7.718], [-0.748, -1.252, 7.718], [-13.272, -8.905, 9.092], [-5.965, -8.905, 9.092], [-5.965, 1.264, 9.092], [-5.965, -3.821, 9.092], [-10.411, -6.914, 9.13], [-10.411, -1.83, 9.13], [-10.411, -11.998, 9.13], [-3.103, -1.83, 9.13], [-5.863, -11.44, 9.201], [-5.863, -6.356, 9.201], [-5.863, 3.813, 9.201], [-5.863, -1.271, 9.201], [-7.686, -10.147, 9.422], [-7.686, -5.062, 9.422], [-0.378, 0.022, 9.422], [-7.686, 0.022, 9.422], [-11.505, -10.186, 9.591], [-11.505, -5.102, 9.591], [-4.197, -0.018, 9.591], [-4.197, -5.102, 9.591], [-9.514, -9.458, 10.001], [-9.514, -4.374, 10.001], [-2.206, 0.711, 10.001], [-2.206, -4.374, 10.001], [-7.98, -6.842, 10.583], [-7.983, -1.81, 10.538], [-8.002, -12.011, 10.415], [-8.007, 3.233, 10.435], [-13.365, -7.632, 10.89], [-6.021, -7.639, 10.876], [-6.043, 2.554, 10.877], [-6.037, -2.518, 10.916], [-9.782, -7.663, 11.036], [-9.814, -2.549, 11.034], [-9.799, -12.724, 11.017], [-2.483, -2.553, 11.017], [-11.712, -8.938, 11.285], [-4.36, -8.911, 11.289], [-4.375, 1.257, 11.236], [-4.379, -3.815, 11.253], [-7.193, -14.493, 11.387], [-7.176, -9.378, 11.361], [-7.15, 0.742, 11.377], [-7.094, -4.318, 11.359], [-11.489, -6.398, 11.369], [-4.218, -6.359, 11.385], [-11.555, -11.475, 11.342], [-4.25, -1.299, 11.38], [-9.572, -8.928, 12.763], [-9.48, -3.865, 12.766], [-2.343, 1.275, 12.962], [-2.284, -3.812, 12.853], [-6.685, -12.056, 12.744], [-6.373, -6.832, 12.859], [-6.642, 3.4, 12.699], [-6.526, -1.798, 12.925], [-9.219, -6.407, 13.045], [-9.382, -1.272, 12.864], [-9.318, -11.444, 12.721], [-2.068, -1.256, 12.837], [-11.222, -10.254, 12.979], [-11.063, -5.225, 13.029], [-3.906, -0.039, 12.959], [-3.906, -5.055, 13.012], [-7.702, -10.168, 13.201], [-7.57, -5.14, 13.095], [-0.447, 0.087, 13.231], [-7.64, -0.091, 13.15], [-12.97, -9.553, 13.853], [-5.679, -9.805, 13.517], [-5.607, 0.737, 13.675], [-5.59, -4.266, 13.805], [-11.433, -7.016, 14.097], [-4.129, -6.503, 14.512], [-11.51, -12.069, 14.043], [-4.039, -1.4, 14.629], [-9.635, -7.954, 14.672], [-9.53, -2.601, 14.544], [-9.551, -12.429, 14.619], [-2.142, -2.554, 14.596], [-6.03, -12.716, 14.614], [-5.584, -7.998, 14.447], [-6.07, 2.585, 14.508], [-6.156, -2.581, 14.996], [-7.603, -8.486, 14.741], [-7.925, -4.028, 14.823], [-7.959, -13.81, 14.887], [-7.731, 1.214, 14.778], [-9.976, -10.101, 14.943], [-11.049, -4.008, 14.956], [-3.147, 1.273, 15.963], [-3.217, -4.225, 15.459], [-8.933, -6.484, 16.028], [-7.964, -1.31, 15.29], [-7.493, -11.273, 15.166], [-7.788, 3.806, 15.034], [-11.204, 4.503, 16.66], [-7.67, 3.606, 17.155], [-11.796, 7.606, 17.278], [-13.153, 2.349, 17.815], [-10.085, 1.559, 17.358], [-14.272, 5.582, 16.738], [-12.044, -0.627, 16.494], [-8.828, -1.785, 17.377], [-14.574, -2.686, 16.968], [-11.309, -3.672, 17.103], [-15.292, 0.357, 16.87], [-16.934, -5.221, 17.03], [-13.762, -6.146, 17.232], [-17.856, -1.839, 17.393], [-15.852, -8.528, 17.132], [-12.664, -9.155, 17.368], [-12.752, 4.658, 19.556], [-9.716, 3.564, 19.573], [-13.751, 7.561, 19.701], [-15.118, 2.1, 19.849], [-11.702, 1.09, 19.85], [-8.51, 0.226, 19.604], [-14.095, -0.95, 19.522], [-10.981, -1.895, 19.585], [-16.385, -3.274, 19.584], [-13.247, -4.17, 19.577], [-17.312, 0.022, 19.616], [-18.716, -5.471, 19.63], [-15.579, -6.446, 19.595], [-12.367, -7.327, 19.746], [-10.444, 6.617, 19.773], [-14.599, -9.616, 19.643], [-10.881, 4.755, 22.204], [-7.684, 3.801, 22.204], [-11.795, 7.932, 22.204], [-13.165, 2.53, 22.204], [-9.968, 1.577, 22.204], [-14.078, 5.708, 22.204], [-12.252, -0.647, 22.204], [-9.054, -1.601, 22.204], [-14.535, -2.872, 22.204], [-11.338, -3.825, 22.204], [-15.449, 0.306, 22.204], [-16.819, -5.096, 22.204], [-13.622, -6.05, 22.204], [-17.732, -1.918, 22.204], [-15.905, -8.274, 22.204], [-12.708, -9.227, 22.204], [-12.708, 4.331, 24.718], [-9.511, 3.378, 24.718], [-13.622, 7.509, 24.718], [-14.992, 2.107, 24.718], [-11.795, 1.153, 24.718], [-8.598, 0.2, 24.718], [-14.078, -1.071, 24.718], [-10.881, -2.024, 24.718], [-16.362, -3.296, 24.718], [-13.165, -4.249, 24.718], [-17.276, -0.118, 24.718], [-18.646, -5.52, 24.718], [-15.449, -6.473, 24.718], [-12.252, -7.426, 24.718], [-10.425, 6.555, 24.718], [-14.535, -9.651, 24.718]]}, "structure_relaxed_by_DFT": {"cell_angstrom": [[-7.308, 5.084, 0.0], [-7.308, -15.253, 0.0], [0.0, 0.0, 30.218]], "elements": ["O", "O", "O", "O", "O", "O", "O", "O", "O", "O", "O", "O", "Zr", "Zr", "Zr", "Zr", "Zr", "Zr", "Zr", "Zr", "O", "O", "O", "O", "O", "O", "O", "O", "Zr", "Zr", "Zr", "Zr", "Zr", "Zr", "Zr", "Zr", "O", "O", "O", "O", "O", "O", "O", "O", "O", "O", "O", "O", "O", "O", "O", "O", "O", "O", "O", "O", "O", "O", "O", "O", "Zr", "Zr", "Zr", "Zr", "Zr", "Zr", "Zr", "Zr", "O", "O", "O", "O", "O", "O", "O", "O", "Zr", "Zr", "Zr", "Zr", "Zr", "Zr", "Zr", "Zr", "O", "O", "O", "O", "O", "O", "O", "O", "O", "O", "O", "O", "O", "O", "O", "O", "O", "O", "O", "O", "O", "O", "O", "O", "Zr", "Zr", "Zr", "Zr", "Zr", "Zr", "Zr", "Zr", "O", "O", "O", "O", "O", "O", "O", "O", "Zr", "Zr", "Zr", "Zr", "Zr", "Zr", "Zr", "Zr", "O", "O", "O", "O", "O", "O", "O", "O", "O", "O", "O", "O", "Hf", "Hf", "Hf", "Hf", "Hf", "Hf", "Hf", "Hf", "Hf", "Hf", "Hf", "Hf", "Hf", "Hf", "Hf", "Hf", "Hf", "Hf", "Hf", "Hf", "Hf", "Hf", "Hf", "Hf", "Hf", "Hf", "Hf", "Hf", "Hf", "Hf", "Hf", "Hf", "Hf", "Hf", "Hf", "Hf", "Hf", "Hf", "Hf", "Hf", "Hf", "Hf", "Hf", "Hf", "Hf", "Hf", "Hf", "Hf", "Hf", "Hf", "Hf", "Hf", "Hf", "Hf", "Hf", "Hf", "Hf", "Hf", "Hf", "Hf", "Hf", "Hf", "Hf", "Hf"], "positions_angstrom": [[-9.794, -8.962, 5.5], [-9.794, -3.877, 5.5], [-2.486, 1.207, 5.5], [-2.486, -3.877, 5.5], [-6.895, -11.821, 5.522], [-6.895, -6.737, 5.522], [-6.895, 3.432, 5.522], [-6.895, -1.652, 5.522], [-9.684, -6.33, 5.686], [-9.684, -1.245, 5.686], [-9.684, -11.414, 5.686], [-2.376, -1.245, 5.686], [-11.385, -10.152, 5.941], [-11.385, -5.068, 5.941], [-4.077, 0.016, 5.941], [-4.077, -5.068, 5.941], [-8.015, -10.244, 5.969], [-8.015, -5.159, 5.969], [-0.707, -0.075, 5.969], [-8.014, -0.075, 5.969], [-13.302, -9.323, 6.035], [-5.995, -9.323, 6.035], [-5.995, 0.846, 6.035], [-5.995, -4.239, 6.035], [-11.787, -6.889, 6.818], [-4.48, -6.889, 6.818], [-11.787, -11.974, 6.818], [-4.48, -1.805, 6.818], [-9.81, -7.635, 7.251], [-9.81, -2.55, 7.251], [-9.81, -12.719, 7.251], [-2.503, -2.55, 7.251], [-6.332, -12.688, 7.267], [-6.332, -7.603, 7.267], [-6.332, 2.565, 7.267], [-6.332, -2.519, 7.267], [-8.114, -8.898, 7.598], [-8.114, -3.813, 7.598], [-8.114, -13.982, 7.598], [-8.114, 1.271, 7.598], [-10.989, -9.427, 7.717], [-10.989, -4.342, 7.717], [-3.681, 0.742, 7.717], [-3.681, -4.342, 7.717], [-8.056, -6.336, 7.718], [-8.056, -1.252, 7.718], [-8.056, -11.421, 7.718], [-0.748, -1.252, 7.718], [-13.272, -8.905, 9.092], [-5.965, -8.905, 9.092], [-5.965, 1.264, 9.092], [-5.965, -3.821, 9.092], [-10.411, -6.914, 9.13], [-10.411, -1.83, 9.13], [-10.411, -11.998, 9.13], [-3.103, -1.83, 9.13], [-5.863, -11.44, 9.201], [-5.863, -6.356, 9.201], [-5.863, 3.813, 9.201], [-5.863, -1.271, 9.201], [-7.686, -10.147, 9.422], [-7.686, -5.062, 9.422], [-0.378, 0.022, 9.422], [-7.686, 0.022, 9.422], [-11.505, -10.186, 9.591], [-11.505, -5.102, 9.591], [-4.197, -0.018, 9.591], [-4.197, -5.102, 9.591], [-9.514, -9.458, 10.001], [-9.514, -4.374, 10.001], [-2.206, 0.711, 10.001], [-2.206, -4.374, 10.001], [-7.988, -6.869, 10.518], [-7.986, -1.836, 10.486], [-8.002, -12.039, 10.367], [-8.006, 3.216, 10.393], [-13.376, -7.626, 10.918], [-6.033, -7.647, 10.894], [-6.054, 2.549, 10.897], [-6.05, -2.525, 10.945], [-9.784, -7.648, 11.073], [-9.82, -2.538, 11.061], [-9.799, -12.718, 11.033], [-2.481, -2.545, 11.035], [-11.703, -8.922, 11.268], [-4.351, -8.892, 11.268], [-4.374, 1.27, 11.211], [-4.358, -3.791, 11.243], [-7.169, -14.525, 11.361], [-7.166, -9.405, 11.343], [-7.134, 0.718, 11.358], [-7.064, -4.353, 11.35], [-11.495, -6.378, 11.35], [-4.211, -6.335, 11.384], [-11.557, -11.462, 11.329], [-4.25, -1.286, 11.372], [-9.554, -8.926, 12.735], [-9.445, -3.853, 12.737], [-2.334, 1.264, 12.902], [-2.225, -3.799, 12.823], [-6.702, -12.1, 12.747], [-6.391, -6.863, 12.814], [-6.668, 3.362, 12.693], [-6.513, -1.798, 12.892], [-9.204, -6.4, 12.992], [-9.352, -1.256, 12.827], [-9.295, -11.443, 12.668], [-2.065, -1.251, 12.801], [-11.199, -10.235, 12.978], [-11.053, -5.218, 13.048], [-3.917, -0.026, 12.96], [-3.878, -5.012, 13.048], [-7.69, -10.184, 13.259], [-7.538, -5.15, 13.133], [-0.449, 0.084, 13.23], [-7.62, -0.074, 13.193], [-12.952, -9.602, 13.859], [-5.683, -9.844, 13.5], [-5.61, 0.758, 13.653], [-5.588, -4.281, 13.79], [-11.414, -7.031, 14.024], [-4.116, -6.522, 14.461], [-11.48, -12.084, 13.958], [-4.015, -1.334, 14.634], [-9.63, -7.95, 14.663], [-9.524, -2.585, 14.505], [-9.546, -12.435, 14.567], [-2.131, -2.545, 14.573], [-5.981, -12.754, 14.641], [-5.582, -8.0, 14.418], [-6.022, 2.638, 14.524], [-6.118, -2.552, 15.0], [-7.615, -8.534, 14.729], [-7.921, -3.982, 14.809], [-7.952, -13.804, 14.817], [-7.71, 1.267, 14.794], [-9.942, -10.122, 14.874], [-11.015, -4.009, 14.915], [-3.12, 1.292, 15.892], [-3.263, -4.203, 15.338], [-8.944, -6.465, 15.963], [-7.973, -1.256, 15.243], [-7.485, -11.275, 15.186], [-7.805, 3.855, 15.021], [-11.231, 4.569, 16.638], [-7.662, 3.645, 17.128], [-11.809, 7.69, 17.263], [-13.168, 2.385, 17.711], [-10.127, 1.607, 17.304], [-14.28, 5.635, 16.725], [-12.074, -0.608, 16.422], [-8.874, -1.742, 17.308], [-14.561, -2.674, 16.891], [-11.276, -3.691, 17.055], [-15.288, 0.346, 16.79], [-16.899, -5.261, 16.978], [-13.726, -6.165, 17.207], [-17.848, -1.822, 17.342], [-15.878, -8.5, 17.068], [-12.66, -9.156, 17.314], [-12.786, 4.588, 19.532], [-9.733, 3.56, 19.537], [-13.762, 7.531, 19.592], [-15.111, 2.075, 19.727], [-11.787, 1.038, 19.709], [-8.539, 0.224, 19.536], [-14.145, -1.002, 19.446], [-11.041, -1.914, 19.52], [-16.349, -3.343, 19.47], [-13.244, -4.186, 19.467], [-17.338, 0.049, 19.537], [-18.686, -5.477, 19.535], [-15.587, -6.488, 19.514], [-12.343, -7.364, 19.664], [-10.442, 6.561, 19.649], [-14.591, -9.62, 19.554], [-10.898, 4.727, 22.079], [-7.701, 3.774, 22.079], [-11.812, 7.905, 22.079], [-13.182, 2.503, 22.079], [-9.985, 1.55, 22.079], [-14.096, 5.681, 22.079], [-12.269, -0.675, 22.079], [-9.072, -1.628, 22.079], [-14.552, -2.899, 22.079], [-11.355, -3.852, 22.079], [-15.466, 0.278, 22.079], [-16.836, -5.124, 22.079], [-13.639, -6.077, 22.079], [-17.749, -1.946, 22.079], [-15.922, -8.301, 22.079], [-12.725, -9.255, 22.079], [-12.725, 4.304, 24.593], [-9.528, 3.35, 24.593], [-13.639, 7.481, 24.593], [-15.009, 2.079, 24.593], [-11.812, 1.126, 24.593], [-8.615, 0.173, 24.593], [-14.095, -1.098, 24.593], [-10.898, -2.052, 24.593], [-16.379, -3.323, 24.593], [-13.182, -4.276, 24.593], [-17.292, -0.145, 24.593], [-18.663, -5.547, 24.593], [-15.466, -6.501, 24.593], [-12.268, -7.454, 24.593], [-10.442, 6.528, 24.593], [-14.552, -9.678, 24.593]]}, "notes_on_the_results": {"warnings": ["The ceramic's top, from which the height is taken, is at its highest O, and 1.00 Å above the bare face's. Of the atoms in its outer 1 Å, 6 of 16 O have risen by 0.21 to 1.00 Å, 3 of 8 Zr have risen by 0.12 to 0.48 Å, 2 of 16 O have sunk by 0.40 to 0.47 Å and 1 of 8 Zr has sunk by 0.10 Å. The rest have kept their heights within 0.1 Å.", "Relaxed from where they part, the two sides would give 2.63 J/m². The work to part is less, since a side lies lower when it's relaxed as it was first made.", "By PET-MAD's energies of known phases, these two would react, by 0.08 eV an atom. This is their contact before any new phase has grown."]}, "run_times": ["search of a film's placings with PET-MAD (208 atoms): 529 s on 16 vCPUs (AMD EPYC).", "r²SCAN+rVV10 relaxation of a slab, 5 runs (64 to 208 atoms): 85 to 2,548 s each on 16 vCPUs (AMD EPYC, Intel Xeon).", "r²SCAN+rVV10 levels of a slab (208 atoms): 291 s on 16 vCPUs (AMD EPYC)."]}